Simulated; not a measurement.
{"formula": "SrMg5Br12", "space_group": "C2/m", "property": "orbital make-up of the electronic states", "method": {"name": "r²SCAN+rVV10, with Löwdin's projections of the states", "program": "our DFT code", "known_error": "In our tests on 61 crystals, our DFT code and VASP agreed within 0.05 eV on a centre and 1 point on a share nine times in ten, but another choice of orbitals often changes a share by 10 to 60% of itself, and typically moves a centre by 0.1 eV, or by 0.3 for an early metal's d and 0.7 for a metal's p."}, "notes": ["Our DFT code projects the states on free atoms' orbitals, made orthogonal by Löwdin's method, and our own script averages over energy, so counts and shares are approximate.", "A shell's centre is the mean energy of the middle 80% of its filled states, over all its element's atoms, and its marks are the means around their 10% and 90% points. Its count includes its share of the bonds, so a formally empty shell has one too.", "Energies are from the valence-band top, and states are counted down to −17 eV. A shell may have gaps between its marks, so its centre is a mean and needn't be a level. Weight in a distant band can pull a mark far out, and the centre too.", "The shares of the highest filled and the lowest empty state are means over any states that are degenerate with them. Those within 0.3 eV can differ, since a flatter band nearby can outweigh that state.", "The empty d shell of Sr is projected on for the shares, and not for the counts.", "The d shell of Sr is wide enough to take in part of the neighbours' states, so its weight in the filled states can be too high.", "These states are calculated without spin–orbit coupling, which would split Br 4p.", "The remaining notes are on the crystal's structure and ground state.", "The gap of a halide in r²SCAN+rVV10 is typically 25 to 35% too narrow, by our tests."], "caution": "Some of these results are doubtful; see the notes after them.", "values": {"filled_shells": {"Br 4p": {"electrons_per_atom": 5.7, "centre_eV": -1.47, "lower_mark_eV": -3.0, "upper_mark_eV": -0.5}}, "shares_within_0.3_eV_of_the_valence_band_top_percent": {"Br 4p": 99, "the rest": 1}, "shares_within_0.3_eV_of_the_conduction_band_bottom_percent": {"Br 4p": 10, "Sr 4d": 2, "the rest": 88}, "shares_of_the_highest_filled_state_percent": {"Br 4p": 99, "the rest": 1}, "shares_of_the_lowest_empty_state_percent": {"Br 4p": 8, "Sr 4d": 2, "the rest": 90}}, "structure": {"cell": {"a": 6.826, "b": 11.823, "c": 12.738, "beta": 100.3}, "sites": [["Sr", "2a", 0, 0, 0], ["Mg", "2d", 0, 0.5, 0.5], ["Mg", "4g", 0, 0.3333, 0], ["Mg", "4h", 0, 0.1666, 0.5], ["Br", "4i", 0.1267, 0, 0.3823], ["Br", "4i", 0.3282, 0, 0.8743], ["Br", "8j", 0.1284, 0.3337, 0.3843], ["Br", "8j", 0.2271, 0.1851, 0.1258]], "relaxed_in": "r²SCAN+rVV10", "starting_structure": "a calculated one from the Alexandria database"}, "ground_state": {"method": "r²SCAN+rVV10", "program": "our DFT code", "energy_above_hull_meV_per_atom": 33, "magnetic_order": "none"}, "notes_on_the_results": {"notes": ["The rest of the states lies in shells that aren't named, such as most elements' outer s, or in no orbital, as between the atoms. At the conduction-band bottom it is so large that the named shells are a poor description. Most metals' empty p shells aren't projected on, so their neighbours' counts and shares take in part of that weight."]}, "run_times": {"this_property": ["Our DFT code, r²SCAN+rVV10 single point with density of states, 2 runs (18 atoms, 75 k-points, 500-point k-mesh for the density of states): 28 to 69 s each on 16 vCPUs.", "Of these, the runs added for the analysis of the shells (methods run: r²SCAN+rVV10) used 18 vCPU-minutes.", "Of these, the runs added for the analysis of the band edges (methods run: r²SCAN+rVV10) used 7.5 vCPU-minutes.", "A calculation may also rest on runs that weren't added for it."]}}